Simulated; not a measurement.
{"material": "amorphous Hf₆₂Zr₃₈ oxide", "family": "optical oxide films and glasses", "design": {"base": "Hf", "second": "Zr", "second_percent": 38, "third": null, "third_percent": 0, "fourth": null, "fourth_percent": 0}, "nominal_atomic_percent": {"Hf": 20.67, "O": 66.67, "Zr": 12.67}, "method": "One cell of this glass, which learned potentials quenched from the melt and DFT then relaxed. One cell's values scatter about the glass's. Springs kept the hot anions from pairing. So fast a quench leaves more disorder than a real glass has, and the composition may really crystallise or unmix. VASP then calculated the cells in r²SCAN+rVV10 at one k-point, without spin. A cell counts as relaxed if no force is over 0.15 eV/Å. A learned potential proposes how the ions follow a strain or a field, and directions in which it slides are pinned. That can leave one cell's modulus a fifth too high. The moduli are Voigt's averages, an upper bound. Neighbours are counted within 1.32 times the cation's usual distance to its three nearest anions, and their means are over the cations. The mean bond length averages each kind of bond's median. The formation energy is from the elements' crystals and molecules, whose runs had their own cutoff and k-meshes, with no correction. The electrons' responses are plain r²SCAN's. The spectrum is of independent electrons on a finer mesh, with the empty bands raised by HSE06's shift. Tauc's line is fitted where α is 30,000 to 200,000 per cm, and no gap is given where it ends well below the cells' lowest transitions. The index is at 633 nm, from ε∞ in a finite field, with that spectrum's dispersion.", "check_against_measurements": {"summary": "Against measurements on dense films and bulk glasses of oxides and oxynitrides, this method's mean error, and its root-mean-square error in a change, were: density 1% low and 5% (45 cases); Young's modulus 18% low and 21% (29 cases); index 1% high and 3% (34 cases); dielectric constant κ 3% low and 37% (76 cases); Tauc gap 13% low and 23% (31 cases, and 1 with no value). Over amorphous materials of all sorts, they were 1% high and 2% for 50 bond lengths, and 1% high and 13% for 53 coordination numbers. No formation energy or thermal conductivity was compared.", "properties": {"density": {"bar": "met", "least_change_taken_as_resolved": "12%"}, "Young's modulus": {"bar": "missed, with an error in a change of 21% (23% among films), against a bar of 11% and 64% for predicting no change", "least_change_taken_as_resolved": "26%"}, "refractive index": {"bar": "missed, with an error in a change of 4.1% among films, against a bar of 3.5% and 19% for predicting no change", "least_change_taken_as_resolved": "7%"}, "dielectric constant κ": {"bar": "missed, with an error in a change of 37% (45% among films), against a bar of 15% and 90% for predicting no change", "least_change_taken_as_resolved": "57%"}, "Tauc gap": {"bar": "missed, with an error in a change of 23%, against a bar of 9% and 39% for predicting no change", "least_change_taken_as_resolved": "26%"}, "mean bond length": {"bar": "missed, with an error in a change of 2.7% among films, against a bar of 2% and 22% for predicting no change", "least_change_taken_as_resolved": "4%"}, "mean coordination number": {"bar": "missed, with an error in a change of 13% (15% among films), against a bar of 10% and 69% for predicting no change", "least_change_taken_as_resolved": "17%"}}}, "known_limit": "In the comparison with measurements, five of nine films with much La or Zr had a calculated κ of 1.6 to 1.8 times the measured one, though two of LaLuO₃ had a third too little. So a rise in κ that comes from adding either may not be real.", "atoms_in_the_cell": {"Hf": 21, "O": 68, "Zr": 13}, "density_g_per_cm3": 7.683, "youngs_modulus_gpa": 122.807, "mean_coordination": 6.324, "mean_bond_length_angstrom": 2.118, "formation_energy_ev_per_atom": -3.677, "static_dielectric_constant": 19.814, "refractive_index": 2.105, "tauc_gap_ev": 5.197, "bulk_modulus_gpa": 107.756, "shear_modulus_gpa": 46.871, "electronic_dielectric_constant": 4.294, "hse06_gap_between_levels_at_gamma_ev": 5.166, "failures": [], "structure_from_the_learned_potential": {"cubic_cell_side_angstrom": 10.911, "positions_angstrom": {"Hf": [[6.468, 10.618, 5.274], [7.549, 4.91, 9.707], [7.054, 2.781, 6.405], [2.418, 7.716, 3.413], [4.849, 3.721, 3.279], [3.999, 9.149, 6.588], [8.537, 10.767, 0.053], [7.788, 6.035, 6.74], [4.317, 5.915, 7.862], [5.45, 6.997, 4.512], [0.16, 4.961, 1.505], [8.818, 0.223, 7.819], [0.994, 7.979, 0.047], [2.968, 0.848, 0.589], [5.905, 2.054, 0.676], [2.102, 4.759, 5.039], [8.934, 8.824, 4.68], [3.999, 8.865, 10.056], [0.741, 10.461, 5.542], [5.963, 6.356, 1.583], [9.044, 7.563, 1.494]], "O": [[6.986, 0.423, 1.436], [9.721, 0.987, 9.711], [0.266, 3.949, 5.677], [1.938, 9.187, 6.81], [5.417, 7.959, 0.323], [9.388, 4.054, 9.358], [4.566, 2.202, 7.623], [1.238, 6.671, 4.727], [7.967, 7.117, 5.123], [9.0, 2.208, 7.177], [7.625, 6.373, 0.352], [4.3, 1.826, 10.074], [7.72, 8.969, 0.619], [5.74, 6.19, 9.32], [4.498, 4.916, 1.458], [6.187, 5.375, 3.361], [1.437, 0.785, 1.757], [10.431, 6.596, 0.313], [4.492, 7.652, 2.694], [3.829, 5.509, 4.225], [9.546, 0.545, 1.661], [7.04, 4.262, 7.848], [10.242, 10.871, 4.191], [3.633, 7.936, 5.074], [1.723, 9.603, 4.04], [1.84, 6.272, 1.6], [10.035, 3.379, 0.917], [5.697, 6.015, 6.362], [1.533, 3.982, 0.128], [5.458, 3.037, 5.152], [4.464, 10.355, 0.637], [9.461, 5.775, 2.579], [1.62, 8.732, 1.806], [5.199, 10.493, 3.606], [2.842, 7.157, 10.302], [2.344, 6.064, 6.998], [2.134, 9.769, 10.483], [6.994, 7.742, 2.717], [0.799, 4.457, 3.308], [4.12, 2.176, 1.686], [6.821, 0.881, 7.273], [1.738, 1.353, 9.77], [6.915, 1.012, 9.98], [7.505, 1.457, 4.916], [10.756, 10.822, 7.449], [6.583, 3.75, 10.894], [0.807, 3.317, 8.428], [3.568, 4.565, 9.25], [10.274, 9.227, 0.547], [8.082, 6.782, 8.568], [4.062, 7.851, 8.114], [8.269, 9.991, 6.225], [9.338, 2.865, 3.477], [5.76, 9.469, 9.059], [8.377, 4.316, 5.734], [3.538, 10.396, 8.505], [8.389, 9.661, 9.152], [5.887, 8.7, 5.756], [9.964, 8.444, 3.009], [2.884, 3.63, 6.66], [3.058, 3.032, 4.107], [0.697, 8.312, 8.849], [10.565, 8.644, 5.828], [6.553, 2.675, 2.544], [7.673, 10.099, 3.606], [1.998, 0.952, 6.339], [10.019, 5.988, 7.025], [4.633, 0.105, 6.143]], "Zr": [[5.376, 0.628, 8.699], [8.173, 1.337, 3.037], [10.125, 3.877, 7.365], [10.778, 2.639, 10.225], [2.842, 2.835, 8.621], [1.445, 10.284, 8.591], [5.95, 9.55, 2.11], [3.63, 1.957, 5.714], [3.023, 5.307, 0.224], [9.805, 4.523, 4.184], [7.052, 8.078, 9.734], [0.236, 10.237, 2.376], [0.737, 7.288, 6.912]]}}, "structure_relaxed_by_dft": {"cubic_cell_side_angstrom": 10.918, "positions_angstrom": {"Hf": [[6.456, 10.638, 5.265], [7.553, 4.907, 9.722], [7.054, 2.77, 6.422], [2.424, 7.676, 3.366], [4.849, 3.713, 3.287], [4.006, 9.132, 6.595], [8.548, 10.775, 0.052], [7.785, 6.029, 6.761], [4.306, 5.917, 7.885], [5.431, 6.977, 4.532], [0.225, 4.958, 1.561], [8.82, 0.223, 7.815], [0.907, 8.112, 10.803], [2.968, 0.838, 0.578], [5.899, 2.038, 0.686], [2.101, 4.743, 5.051], [8.897, 8.819, 4.676], [3.988, 8.853, 10.069], [0.736, 10.471, 5.502], [5.993, 6.36, 1.601], [9.068, 7.551, 1.492]], "O": [[7.009, 0.434, 1.443], [9.727, 0.995, 9.705], [0.266, 3.968, 5.723], [1.953, 9.209, 6.751], [5.419, 7.933, 0.311], [9.396, 4.064, 9.39], [4.577, 2.206, 7.64], [1.228, 6.672, 4.714], [7.981, 7.092, 5.127], [8.99, 2.21, 7.199], [7.656, 6.374, 0.346], [4.298, 1.814, 10.081], [7.725, 8.979, 0.626], [5.753, 6.192, 9.317], [4.575, 4.888, 1.442], [6.19, 5.375, 3.386], [1.434, 0.762, 1.737], [10.552, 6.609, 0.368], [4.54, 7.646, 2.694], [3.834, 5.496, 4.243], [9.565, 0.559, 1.652], [7.047, 4.263, 7.864], [10.243, 0.009, 4.165], [3.63, 7.939, 5.058], [1.689, 9.595, 3.979], [2.005, 6.119, 1.841], [10.073, 3.399, 0.956], [5.689, 6.033, 6.391], [1.544, 4.016, 0.133], [5.447, 3.012, 5.166], [4.471, 10.349, 0.632], [9.51, 5.808, 2.593], [1.568, 8.641, 1.742], [5.192, 10.511, 3.593], [2.775, 7.19, 10.392], [2.352, 6.072, 6.961], [2.13, 9.829, 10.437], [7.055, 7.734, 2.705], [0.767, 4.398, 3.374], [4.099, 2.178, 1.682], [6.82, 0.866, 7.274], [1.734, 1.377, 9.781], [6.909, 0.99, 9.989], [7.499, 1.463, 4.917], [10.737, 10.809, 7.395], [6.614, 3.717, 10.892], [0.806, 3.327, 8.449], [3.554, 4.601, 9.271], [10.238, 9.27, 0.498], [8.1, 6.777, 8.588], [4.001, 7.841, 8.152], [8.268, 10.005, 6.206], [9.281, 2.944, 3.493], [5.748, 9.443, 9.046], [8.373, 4.311, 5.774], [3.564, 10.392, 8.49], [8.38, 9.673, 9.151], [5.891, 8.705, 5.754], [9.934, 8.492, 2.991], [2.884, 3.632, 6.679], [3.054, 3.013, 4.13], [0.689, 8.398, 8.76], [10.575, 8.669, 5.764], [6.533, 2.664, 2.55], [7.66, 10.103, 3.606], [2.001, 0.917, 6.463], [10.018, 6.003, 7.0], [4.622, 0.094, 6.138]], "Zr": [[5.378, 0.612, 8.709], [8.214, 1.355, 3.044], [10.123, 3.887, 7.395], [10.791, 2.653, 10.259], [2.848, 2.866, 8.644], [1.479, 10.401, 8.509], [5.979, 9.553, 2.116], [3.627, 1.95, 5.748], [3.039, 5.337, 0.29], [9.794, 4.584, 4.229], [7.067, 8.085, 9.743], [0.241, 10.221, 2.365], [0.742, 7.308, 6.842]]}}, "run_times": ["melt and quench on the learned potential PET-MAD-S 1.6 (with VASP's single points, to correct its pressure), 5 runs (102 atoms): 7,560 to 8,184 s each on 4 vCPUs (AMD EPYC).", "r²SCAN+rVV10 relaxation in VASP, 6 runs (99 to 102 atoms): 311 to 1,099 s each on 16 vCPUs (AMD EPYC, Intel Xeon).", "r²SCAN response to a field in VASP, 4 runs (102 atoms): 1,179 to 2,175 s each on 16 vCPUs (AMD EPYC, Intel Xeon).", "r²SCAN+rVV10 force constants in VASP, 4 runs (102 atoms): 566 to 886 s each on 16 vCPUs (AMD EPYC).", "r²SCAN+rVV10 elastic constants in VASP, 6 runs (99 to 102 atoms): 871 to 1,364 s each on 16 vCPUs (AMD EPYC, Intel Xeon).", "HSE06 levels in VASP, 4 runs (102 atoms): 227 to 380 s each on 16 vCPUs (AMD EPYC).", "r²SCAN optical spectrum in VASP, 4 runs (102 atoms): 579 to 1,205 s each on 16 vCPUs (AMD EPYC, Intel Xeon).", "melt and quench on the learned potential PET-MAD-S 1.6 (99 atoms): 6,242 s on 4 vCPUs (AMD EPYC)."]}